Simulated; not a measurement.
{"formula": "MgPa2O6", "space_group": "Pnnm", "property": "relaxed structure and formation energy", "method": {"name": "r²SCAN", "program": "dft", "known_error": "On compounds of Pa to Cm in our tests, with or without rVV10, it missed over 50 measured formation enthalpies by 0.07 to 0.08 eV per atom and 147 volumes by 2.2% on average. Its competing phases and elements may have used any of our builds. Put on one zero, their energies agreed within 0.13 meV per atom in nine of ten, but about one magnetic run in fifty ended in another state."}, "notes": ["A learned potential took the relaxation's first steps, and DFT finished it. No distortion of lower symmetry was looked for, except any that an order of spins or orbitals brings, so the crystal may be unstable against one.", "The values with spin–orbit coupling rest on a further run, with no atom moved. All the others leave it out. With Pa to Cm we haven't tested the coupling's effect on the formation energy against measurement, and it can differ much between functionals and between programs.", "The hull is built from a list of measured and predicted phases of these elements, in the same method. Most of those were relaxed by a learned potential and then loosely by DFT, which in a few left the potential's cell as it was.", "In our tests the cohesive energies of Th to Cm missed by up to 1 eV per atom.", "A label such as O1 counts that element's sites, in the structure's order.", "The formation energy is relative to hcp Mg, tetragonal Pa and O₂ molecules.", "Few compounds of Pa have been made, so a missing competing phase is likelier than usual.", "Protactinium has no stable isotope, so this crystal is radioactive.", "Where empty 5f levels set the gap, that in r²SCAN can be far narrower than a hybrid functional's, and we haven't tested it against measurement.", "With spin–orbit coupling a gap in r²SCAN is usually too narrow, so it needn't be nearer the real one than the gap without."], "values": {"formation_energy_eV_per_atom": -3.59, "energy_above_hull_meV_per_atom": 78, "cohesive_energy_eV_per_atom": 7.09, "band_gap_eV": 3.21, "gap_is_direct": false, "least_direct_gap_eV": 3.27, "density_g_per_cm3": 7.17, "volume_Å3_per_atom": 14.98, "magnetic_order": "none", "formation_energy_with_spin_orbit_eV_per_atom": -3.614, "band_gap_with_spin_orbit_eV": 2.97, "least_direct_gap_with_spin_orbit_eV": 3.0, "dimensions_of_bonding": 3, "is_polar": false, "nearest_neighbours_Å": {"Mg–O": 2.06, "Pa–O": 2.16}, "neighbours": {"Mg": "6 O (2 at 2.06 and 4 at 2.13 Å) [MgO₆ octahedron, angles 82 to 98°]", "Pa": "6 O (2 at 2.16, 2 at 2.19 and 2 at 2.21 Å) [PaO₆ octahedron, angles 73 to 108°]", "O1": "1 Mg at 2.06 Å and 2 Pa at 2.19 Å", "O2": "1 Mg at 2.13 Å and 2 Pa at 2.16 and 2.21 Å"}, "shortest_distances_of_other_pairs_Å": {"Mg–Pa": 3.3, "Pa–Pa": 3.52}, "lowest_mixture_of_other_formulas": [{"formula": "Pa2O5", "space_group": "R-3m", "share_of_atoms": 0.778, "formation_energy_eV_per_atom": -3.848, "structure_is_from": "our own calculations"}, {"formula": "MgO", "space_group": "Fm-3m", "share_of_atoms": 0.222, "formation_energy_eV_per_atom": -2.973, "structure_is_from": "the Materials Project"}], "energy_above_that_mixture_meV_per_atom": 64}, "structure": {"cell": {"a": 5.289, "b": 5.574, "c": 9.145}, "sites": [["Mg", "2a", 0, 0, 0], ["Pa", "4f", 0, 0.5, 0.1923], ["O", "4g", 0.1724, 0.3316, 0], ["O", "8h", 0.2181, 0.8368, 0.1687]], "relaxed_in": "r²SCAN", "before_relaxation": {"source": "a calculated one from the Alexandria database", "space_group": "Pnnm", "cell": {"a": 5.314, "b": 5.609, "c": 9.246}, "sites": [["Mg", "2a", 0, 0, 0], ["Pa", "4f", 0, 0.5, 0.1912], ["O", "4g", 0.1715, 0.3323, 0], ["O", "8h", 0.2196, 0.8355, 0.1698]]}}, "notes_on_the_results": {"notes": ["Through its 6 O, Mg shares edges with 4 Pa, and corners with 4 Pa. Through its 6 O, Pa shares edges with 2 Mg and 1 Pa, and corners with 2 Mg and 4 Pa (Pa–O–Pa 131°).", "The crystal lies 78 meV per atom above another structure of this formula, one from our own calculations in space group C2/c. That structure has a formation energy of −3.667 eV per atom and 12.4 Å³ per atom, and is listed with 18 atoms in its primitive cell. On its own mesh of k-points, that structure's gap is 3.3 eV in r²SCAN.", "No moments survive from a start with parallel spins.", "The band gap is indirect, from Γ to the zone-boundary point k = (0.5, 0, 0). The least direct gap lies at a point near k = (0, 0, 0.11). Here k is in the reciprocal axes of the conventional cell."]}, "run_times": {"relaxation_and_ground_state": ["The learned potential PET-MAD, first guess at the structure, which DFT may not use (18 atoms): 12 s on 4 vCPUs (Intel Xeon).", "r²SCAN single point, 3 runs (18 atoms): from 9 s (24 k-points) to 32 s (150 k-points) on 4 vCPUs (Intel Xeon), summing to 61 s.", "r²SCAN relaxation (18 atoms, 36 k-points, 7 steps): 16 s on 4 vCPUs (Intel Xeon).", "r²SCAN single point with band energies (18 atoms, 36 k-points, bands at 71 k-points): 10 s on 16 vCPUs (Intel Xeon).", "r²SCAN single point with band energies, 2 runs (18 atoms, 36 k-points): 14 s (bands at 13 k-points) and 17 s (bands at 15 k-points) on 4 vCPUs (Intel Xeon).", "r²SCAN+SOC single point with band energies, 2 runs (18 atoms, 24 k-points): 17 s (bands at 15 k-points) and 20 s (with a search for the band edges over many further k-points) on 16 vCPUs (Intel Xeon).", "Together these used 21 vCPU-minutes."]}}